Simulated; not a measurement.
{"formula": "Ca3AuIn3Si2", "space_group": "P-62m", "property": "relaxed structure and formation energy", "method": {"name": "r²SCAN", "program": "dft", "known_error": "On alloys and other crystals with few anions or none in our tests, it missed measured formation enthalpies by 0.05 eV per atom and volumes by 1.5% on average. Its competing phases and elements may have used any of our builds. Put on one zero, their energies agreed within 0.13 meV per atom in nine of ten, but about one magnetic run in fifty ended in another state."}, "notes": ["A learned potential took the relaxation's first steps, and DFT finished it. No distortion of lower symmetry was looked for, except any that an order of spins or orbitals brings, so the crystal may be unstable against one.", "The values with spin–orbit coupling rest on a further run, with no atom moved. All the others leave it out.", "The hull is built from a list of measured and predicted phases of these elements, in the same method. Most of those were relaxed by a learned potential and then loosely by DFT, which in a few left the potential's cell as it was.", "In our tests the cohesive energies of 22 transition metals missed by 0.4 eV per atom on average, and a compound carries its elements' errors in proportion.", "The states at the Fermi level are averaged over about 0.1 eV.", "The formation energy is relative to fcc Ca, fcc Au, tetragonal In and diamond Si.", "Our list of phases has no other structure of this formula, so none was compared."], "values": {"formation_energy_eV_per_atom": -0.594, "energy_above_hull_meV_per_atom": 61, "cohesive_energy_eV_per_atom": 3.51, "band_gap_eV": 0.0, "states_at_fermi_level_per_eV_per_atom": 0.15, "unenhanced_sommerfeld_coefficient_mJ_per_K2_per_mol_of_atoms": 0.36, "density_g_per_cm3": 5.75, "volume_Å3_per_atom": 23.05, "magnetic_order": "none", "formation_energy_with_spin_orbit_eV_per_atom": -0.603, "band_gap_with_spin_orbit_eV": 0.0, "states_at_fermi_level_with_spin_orbit_per_eV_per_atom": 0.15, "dimensions_of_bonding": 3, "is_polar": false, "nearest_neighbours_Å": {"In–Si": 2.78, "Au–In": 2.9, "Ca–Au": 3.05}, "neighbours": {"Ca": "1 Au at 3.05 Å, 4 Si at 3.14 Å, 6 In (2 at 3.29 and 4 at 3.48 Å) and 4 Ca at 3.80 Å", "Au": "6 In at 2.90 Å and 3 Ca at 3.05 Å", "In": "2 Si at 2.78 Å, 2 Au at 2.90 Å, 2 In at 3.20 Å and 6 Ca (2 at 3.29 and 4 at 3.48 Å)", "Si": "3 In at 2.78 Å and 6 Ca at 3.14 Å"}, "lowest_mixture_of_other_formulas": [{"formula": "CaIn2", "space_group": "P6_3/mmc", "share_of_atoms": 0.444, "formation_energy_eV_per_atom": -0.594, "structure_is_from": "the Materials Project"}, {"formula": "Ca2AuSi3", "space_group": "Fmmm", "share_of_atoms": 0.444, "formation_energy_eV_per_atom": -0.688, "structure_is_by_analogy": true}, {"formula": "CaAuIn", "space_group": "Pnma", "share_of_atoms": 0.111, "formation_energy_eV_per_atom": -0.765, "structure_is_from": "the Materials Project"}], "energy_above_that_mixture_meV_per_atom": 61}, "structure": {"cell": {"a": 7.311, "c": 4.481}, "sites": [["Ca", "3f", 0.4177, 0, 0], ["Au", "1a", 0, 0, 0], ["In", "3g", 0.7474, 0, 0.5], ["Si", "2d", "1/3", "2/3", 0.5]], "relaxed_in": "r²SCAN", "before_relaxation": {"source": "a calculated one from the Alexandria database", "space_group": "P-62m", "cell": {"a": 7.38, "c": 4.487}, "sites": [["Ca", "3f", 0.418, 0, 0], ["Au", "1a", 0, 0, 0], ["In", "3g", 0.7462, 0, 0.5], ["Si", "2d", "1/3", "2/3", 0.5]]}}, "notes_on_the_results": {"notes": ["No moments survive from a start with parallel spins.", "Its electrons could fill whole bands, but these overlap the next by at least 0.73 eV."]}, "run_times": {"relaxation_and_ground_state": ["The learned potential PET-MAD, first guess at the structure, which DFT may not use (9 atoms): 9 s on 4 vCPUs (Intel Xeon).", "r²SCAN single point, 4 runs (9 atoms): from 12 s (200 k-points, light settings) to 20 s (200 k-points, spin-polarised, light settings) on 4 vCPUs (AMD EPYC), summing to 64 s.", "r²SCAN relaxation (9 atoms, 225 k-points, 4 steps): 10 s on 4 vCPUs (AMD EPYC).", "r²SCAN single point with band energies (9 atoms, 324 k-points, bands at 116 k-points): 15 s on 16 vCPUs (AMD EPYC).", "r²SCAN single point with density of states (9 atoms, 112 k-points, 896-point k-mesh for the density of states): 20 s on 4 vCPUs (AMD EPYC).", "r²SCAN+SOC single point with density of states (9 atoms, 112 k-points, 896-point k-mesh for the density of states): 22 s on 16 vCPUs (AMD EPYC).", "Together these used 17 vCPU-minutes."]}}